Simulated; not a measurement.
{"formula": "Ba2Pt3AuSi4", "space_group": "P-4m2", "property": "relaxed structure and formation energy", "method": {"name": "r²SCAN", "program": "dft", "known_error": "On alloys and other crystals with few anions or none in our tests, it missed measured formation enthalpies by 0.05 eV per atom and volumes by 1.5% on average. Its competing phases and elements may have used any of our builds. Put on one zero, their energies agreed within 0.13 meV per atom in nine of ten, but about one magnetic run in fifty ended in another state."}, "notes": ["A learned potential took the relaxation's first steps, and DFT finished it. No distortion of lower symmetry was looked for, except any that an order of spins or orbitals brings, so the crystal may be unstable against one.", "The values with spin–orbit coupling rest on a further run, with no atom moved. All the others leave it out.", "The hull is built from a list of measured and predicted phases of these elements, in the same method. Most of those were relaxed by a learned potential and then loosely by DFT, which in a few left the potential's cell as it was.", "In our tests the cohesive energies of 22 transition metals missed by 0.4 eV per atom on average, and a compound carries its elements' errors in proportion.", "The states at the Fermi level are averaged over about 0.1 eV.", "A label such as Pt1 counts that element's sites, in the structure's order.", "The formation energy is relative to bcc Ba, fcc Pt, fcc Au and diamond Si.", "Our list of phases has no other structure of this formula, so none was compared."], "structure": {"cell": {"a": 4.441, "c": 10.139}, "sites": [["Ba", "2g", 0, 0.5, 0.2554], ["Pt", "1a", 0, 0, 0], ["Pt", "2g", 0, 0.5, 0.6143], ["Au", "1b", 0.5, 0.5, 0], ["Si", "1c", 0.5, 0.5, 0.5], ["Si", "1d", 0, 0, 0.5], ["Si", "2g", 0, 0.5, 0.8733]], "relaxed_in": "r²SCAN", "before_relaxation": {"source": "a guess, made by putting other elements into a known structure and scaling its cell", "space_group": "P-4m2", "cell": {"a": 4.399, "c": 10.293}, "sites": [["Ba", "2g", 0, 0.5, 0.2506], ["Pt", "1a", 0, 0, 0], ["Pt", "2g", 0, 0.5, 0.6222], ["Au", "1b", 0.5, 0.5, 0], ["Si", "1c", 0.5, 0.5, 0.5], ["Si", "1d", 0, 0, 0.5], ["Si", "2g", 0, 0.5, 0.8738]]}}, "values": {"formation_energy_eV_per_atom": -0.767, "energy_above_hull_meV_per_atom": 142, "cohesive_energy_eV_per_atom": 5.09, "band_gap_eV": 0.0, "states_at_fermi_level_per_eV_per_atom": 0.47, "unenhanced_sommerfeld_coefficient_mJ_per_K2_per_mol_of_atoms": 1.11, "density_g_per_cm3": 9.71, "volume_Å3_per_atom": 20.0, "magnetic_order": "none", "formation_energy_with_spin_orbit_eV_per_atom": -0.762, "band_gap_with_spin_orbit_eV": 0.0, "states_at_fermi_level_with_spin_orbit_per_eV_per_atom": 0.48, "dimensions_of_bonding": 3, "is_polar": false, "nearest_neighbours_Å": {"Pt–Si": 2.5, "Au–Si": 2.57, "Ba–Si": 3.33}, "neighbours": {"Ba": "8 Si (4 at 3.33 and 4 at 3.40 Å), 6 Pt at 3.41 Å and 2 Au at 3.41 Å [1 more Si at 3.87 Å]", "Pt1": "4 Si at 2.57 Å, 4 Au at 3.14 Å and 4 Ba at 3.41 Å", "Pt2": "5 Si (4 at 2.50 and 1 at 2.63 Å) and 4 Ba at 3.41 Å", "Au": "4 Si at 2.57 Å, 4 Pt at 3.14 Å and 4 Ba at 3.41 Å", "Si1 and Si2": "4 Pt at 2.50 Å, 4 Si at 3.14 Å and 4 Ba at 3.33 Å", "Si3": "3 Pt (2 at 2.57 and 1 at 2.63 Å), 2 Au at 2.57 Å and 4 Ba at 3.40 Å [1 more Ba at 3.87 Å]"}, "shortest_distances_of_other_pairs_Å": {"Pt–Pt": 3.9}, "lowest_mixture_of_other_formulas": [{"formula": "BaPt2Si2", "space_group": "C2/c", "share_of_atoms": 0.75, "formation_energy_eV_per_atom": -1.036, "structure_is_by_analogy": true}, {"formula": "BaAu3Si", "space_group": "P4/nmm", "share_of_atoms": 0.144, "formation_energy_eV_per_atom": -0.612, "structure_is_from": "OQMD"}, {"formula": "Ba4Au3Si20", "space_group": "Pm-3n", "share_of_atoms": 0.076, "formation_energy_eV_per_atom": -0.325, "structure_is_from": "the Materials Project"}, {"formula": "Ba2AuSi3", "space_group": "Fddd", "share_of_atoms": 0.03, "formation_energy_eV_per_atom": -0.658, "structure_is_by_analogy": true}], "energy_above_that_mixture_meV_per_atom": 142}, "notes_on_the_results": {"notes": ["No lower state came from starting with parallel spins."]}, "run_times": {"relaxation_and_ground_state": ["The learned potential PET-MAD, first guess at the structure, which DFT may not use (10 atoms): 18 s on 4 vCPUs (AMD EPYC).", "r²SCAN single point, 5 runs (10 atoms): from 12 s (192 k-points, light settings) to 25 s (192 k-points, spin-polarised, light settings) on 4 vCPUs (AMD EPYC), summing to 1.7 min.", "r²SCAN relaxation, 2 runs (10 atoms): 12 s (196 k-points, 6 steps) and 14 s (432 k-points, 5 steps) on 16 vCPUs (AMD EPYC).", "r²SCAN single point with band energies (10 atoms, 256 k-points, bands at 115 k-points): 13 s on 16 vCPUs (AMD EPYC).", "r²SCAN single point with density of states (10 atoms, 147 k-points, 1,176-point k-mesh for the density of states): 11 s on 16 vCPUs (AMD EPYC).", "r²SCAN+SOC single point with density of states (10 atoms, 147 k-points, 1,176-point k-mesh for the density of states): 37 s on 16 vCPUs (AMD EPYC).", "Together these used 31 vCPU-minutes."]}}